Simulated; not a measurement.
{"capacitor": "A film of polar (Pca2₁) Hf₀.₅Zr₀.₅O₂ (001), 4 cation planes thick, at the polar bulk's lattice, between Mo(110) electrodes", "model": "It's a periodic stack at 0 K, which starts as one domain with abrupt, coherent interfaces, though the search may move their outermost anions. One slab of the electrode joins the film's top to the next image's bottom, which shorts the capacitor. The cell's area is 79.2 Å², each plane has 6 of the film's cations, and the electrodes are strained onto it. The alloy is one ordered arrangement, with the same composition in every layer, so its gap can differ from a random alloy's. Unless a change is named, the film starts stoichiometric, with each face ending in half of a plane of O, one for each outermost cation. Polarisation is counted from the cubic fluorite's, with every O kept between its two planes of cations.", "method": "Plane-wave PAW DFT in VASP 6.6.1 at 520 eV, with 2 irreducible k-points, Gaussian smearing of 0.15 eV and no spin. For each face the learned potential PET-MAD proposed structures, from a basin-hopping search of the registry and the outermost atoms' places, at one orientation of the electrode. Where it found several low ones, they were ranked by three DFT steps each, in a film of 6 cation planes whose middle was held as in the bulk. The whole stack's atoms and its third cell vector were then relaxed in r²SCAN+rVV10, with PET-MAD proposing the steps. Every other method is a single point on that structure. A barrier is the distance from the Fermi level to the film's band edge, extrapolated to its outermost cations along the straight line of the electrostatic potential at its middle's atoms, whose slope is the field. In a polar (001) fluorite that line is fitted with a tail from each face, which falls to 31% a plane, so its field is the one that the middle would have without the faces' distortions. r²SCAN+rVV10's edges are those of a crystal that repeats the film's middle, on a Γ-centred mesh and without spin–orbit coupling. Each other method's edges are those, moved by its difference from r²SCAN+rVV10 in the bulk. r²SCAN+rVV10, PBEsol, LDA and RPBE, whose gaps are too small, are each self-consistent in the whole stack. The values with HSE06's edges keep r²SCAN+rVV10's potential and Fermi level in the stack. The polarisation is the Berry phase of the crystal that repeats the middle, and the displacement field adds the electrons' response to the film's field, by PBEsol's optical permittivity. A layer's offset is null where it lacks a fifth or more of the bulk's anions. A contact is a pair within 1.2 times the sum of its covalent radii, and isn't a bond where anions lie between two metals.", "known_errors": "These ideal interfaces miss our marks against measured ones, which are rough, oxidised and full of defects. Our 52 barriers with HSE06's edges are a mean of 0.6 eV (28%) off, counting three that we couldn't calculate as wholly wrong, and their changes between electrodes 0.47 eV (94%), with 71% of signs right. In GaN the Fermi level always came out too near the valence band, by up to 1.2 eV. In our own tests, HSE06 in the whole stack differed from its edges alone by a mean of 0.15 eV, and by up to 0.7 (25%). An electrode twice as thick moved two stacks' barriers by up to 0.07 eV (3%), and Quantum ESPRESSO matched VASP's PBEsol barriers to a mean of 0.01 eV (under 1%). The barriers' changes on switching also miss our mark. Eight are a mean of 0.7 eV (130%) from measured ones, which is worse than guessing no change. SrRuO₃'s screening length on BaTiO₃ is 2.1 and 3.4 times two measured ones. An electrode twice as thick moved two stacks' changes by 0.05 eV (14 and 10%). Faces of nearly the same energy can have very different barriers, and the search can miss a lower one. Between HfO₂, Hf₀.₅Zr₀.₅O₂ and ZrO₂ on one electrode, beyond the usual shift between those films, 30% of the barriers differed by over 0.25 eV (14% of their mean), and the worst by 2.5 eV, which can reverse the change on switching. So such a difference may come from the face that was found, and not from the film or electrode.", "numerical_checks": "The relaxation took 6 DFT points, and left a largest force of 0.018 eV/Å. A single point with spin ended with no moment over 0.05 µB.", "doubts": ["Some of these results are doubtful; see the notes after them."], "the_film's_bulk": {"lattice": "stress-free", "atoms_in_its_cell": 12, "that_cell's_r²SCAN+rVV10_edges_A": [5.245, 5.035, 5.057], "angles_deg": [90.0, 90.0, 90.0], "gaps_eV": {"r²SCAN+rVV10": 4.59, "PBEsol": 4.03, "LDA": 3.97, "RPBE": 4.14, "TASK": 5.33, "HSE06": 5.75}, "the_polar_phase's_r²SCAN+rVV10_polarisation_across_the_film_uC_per_cm2": 54.7, "its_PBEsol_optical_permittivity": 5.22}, "the_electrodes": {"crystal": "bcc Mo", "face": "Mo(110)", "r²SCAN+rVV10_bulk_a_b_c_A": [3.14, 3.14, 3.14], "principal_strains_to_fit_the_film_percent": [2.6, 0.7], "atomic_planes": 5, "atoms_in_its_first_plane": {"Mo": 11}}, "polarised_upwards": {"outcome": "It stays polar, with 96% of the bulk's polarisation across its middle.", "between_the_outermost_cation_planes_A": 7.52, "r²SCAN+rVV10_in_the_middle": {"upward_polarisation_of_its_structure_at_no_field_uC_per_cm2": 52.8, "strain_across_the_film_percent": -0.2}, "r²SCAN+rVV10_cation_planes_from_the_bottom": {"height_A": [0.0, 2.5, 5.03, 7.52], "cations'_offset_above_their_layer's_anions_A": [null, 0.27, 0.28, null], "that_offset_in_the_bulk_A": [0.29, 0.29, 0.29, 0.29], "states_at_the_Fermi_level_per_eV_and_cation": [0.099, 0.0068, 0.009, 0.17], "cations'_mean_Bader_charge_e": [2.44, 2.67, 2.66, 2.27]}, "r²SCAN+rVV10_interfaces": {"bottom": {"outermost_cations_to_the_electrode's_first_plane_A": 2.78, "that_plane's_buckling_A": 0.27, "outermost_non-metals'_heights_beyond_those_cations_A": {"O": [1.12, 1.18, 1.2, 1.33, 1.35, 1.46]}, "contacts_from_the_film_to_the_electrode": [{"pair": "O–Mo", "per_nm2": 18.9, "shortest_and_mean_A": [2.06, 2.19]}, {"pair": "Zr–Mo", "per_nm2": 13.9, "shortest_and_mean_A": [2.92, 3.41]}, {"pair": "Hf–Mo", "per_nm2": 12.6, "shortest_and_mean_A": [2.92, 3.4]}], "Bader_charge_of_the_electrode's_nearer_half_e_per_nm2": 3.04, "outermost_non-metals'_mean_Bader_charges_e": {"O": -1.24}, "search": "PET-MAD relaxed 192 structures, and DFT tried 4. In J/m² over the chosen one they had 0.00, 0.04, 0.14, 0.15 in r²SCAN+rVV10, roughly, and 0.00, 0.05, 0.10, 0.11 on PET-MAD."}, "top": {"outermost_cations_to_the_electrode's_first_plane_A": 2.57, "that_plane's_buckling_A": 0.3, "outermost_non-metals'_heights_beyond_those_cations_A": {"O": [0.28, 0.36, 0.5, 0.85, 0.85, 1.1]}, "contacts_from_the_film_to_the_electrode": [{"pair": "O–Mo", "per_nm2": 11.4, "shortest_and_mean_A": [2.11, 2.17]}, {"pair": "Hf–Mo", "per_nm2": 13.9, "shortest_and_mean_A": [2.79, 3.28]}, {"pair": "Zr–Mo", "per_nm2": 13.9, "shortest_and_mean_A": [2.8, 3.18]}], "the_film_is_reconstructed_here": "Its atoms under the outermost cations lie up to 0.8 Å from the bulk's sites.", "Bader_charge_of_the_electrode's_nearer_half_e_per_nm2": 0.4, "outermost_non-metals'_mean_Bader_charges_e": {"O": -1.26}, "search": "PET-MAD relaxed 192 structures, and DFT tried 4. In J/m² over the chosen one they had 0.17, 0.00, 0.04, 0.03 in r²SCAN+rVV10, roughly, and -0.03, 0.00, 0.01, 0.01 on PET-MAD."}}, "r²SCAN+rVV10_structure": {"formula": "O48Hf12Zr12Mo55", "cell_A": [[5.245, 0.0, 0.0], [0.005, 15.105, 0.0], [1.456, 2.652, 21.545]], "only_these_atoms_are_printed": "those from 0.7 Å inside the outermost cations' planes to 3.7 Å outside", "atoms_x_y_z_A": "Mo 3.41 13.14 -2.93; Mo 0.67 14.67 -2.92; Mo 2.11 6.33 -2.88; Mo 4.93 5.01 -2.84; Mo 3.88 10.59 -2.84; Mo 2.44 3.50 -2.74; Mo 0.98 11.87 -2.72; Mo 2.99 0.78 -2.71; Mo 1.54 9.31 -2.71; Mo 5.20 2.11 -2.68; Mo 4.38 7.64 -2.66; O 1.34 4.95 -1.46; O 4.14 3.70 -1.35; O 3.38 9.19 -1.33; O 0.71 13.45 -1.20; O 3.31 14.30 -1.18; O 0.63 8.36 -1.12; Hf 5.04 14.99 -0.05; Zr 2.42 7.65 -0.03; Zr 2.42 12.72 -0.02; Hf 5.06 10.01 -0.01; Zr 2.54 2.56 0.02; Hf 5.09 5.01 0.08; O 0.75 1.62 0.58; O 3.37 5.98 0.67; Hf 0.21 12.58 7.30; Zr 2.70 0.06 7.46; Hf 0.11 2.63 7.52; Hf 0.05 7.66 7.59; Zr 2.75 4.79 7.61; Zr 2.76 9.91 7.62; O 2.02 1.95 7.80; O 4.59 0.81 7.88; O 4.08 6.17 8.01; O 1.45 6.32 8.36; O 1.67 11.47 8.37; O 1.15 14.03 8.62; Mo 2.02 2.27 9.93; Mo 4.73 0.83 9.98; Mo 0.69 10.31 10.00; Mo 1.30 7.67 10.09; Mo 1.42 4.92 10.09; Mo 3.03 11.80 10.10; Mo 4.34 3.56 10.11; Mo 3.68 9.01 10.11; Mo 4.00 6.29 10.12; Mo 2.43 14.53 10.23; Mo 0.02 13.13 10.23"}}, "notes_on_the_results": {"doubts": ["The film is too thin to have a bulk-like middle, so no barrier or field is given, and its polarisation is rough."]}, "run_times": ["r²SCAN+rVV10 relaxation of the film's bulk crystal in VASP (12 atoms): 974 s on 32 vCPUs (AMD EPYC).", "r²SCAN+rVV10, PBEsol, LDA, RPBE, TASK band edges of the film's bulk crystal in VASP (12 atoms): 110 s on 32 vCPUs (AMD EPYC).", "HSE06 band edges of the film's bulk crystal in VASP (12 atoms): 2,856 s on 32 vCPUs (AMD EPYC).", "r²SCAN+rVV10 Berry phases and PBEsol optical permittivity of the film's bulk crystal in VASP (12 atoms): 1,084 s on 32 vCPUs (AMD EPYC).", "r²SCAN+rVV10 relaxation of an electrode's bulk crystal in VASP (2 atoms): 164 s on 16 vCPUs (AMD EPYC).", "search for an interface's structure with the learned potential PET-MAD, 2 runs (127 atoms): 973 to 1,125 s each on 32 vCPUs (AMD EPYC).", "first relaxation of a capacitor with the learned potential PET-MAD, 8 runs (127 to 163 atoms): 22 to 30 s each on 8 vCPUs (AMD EPYC).", "r²SCAN+rVV10 relaxation of a capacitor in VASP, with steps from PET-MAD, 8 runs (127 to 163 atoms): 1,446 to 3,022 s each on 32 vCPUs (AMD EPYC, Intel Xeon).", "r²SCAN+rVV10 single point of a capacitor in VASP, with Bader charges by critic2 (127 atoms): 1,132 s on 32 vCPUs (AMD EPYC).", "PBEsol, LDA, RPBE single points of a capacitor in VASP (127 atoms): 805 s on 32 vCPUs (AMD EPYC).", "PBEsol single point of a capacitor in VASP (127 atoms): 435 s on 32 vCPUs (Intel Xeon).", "r²SCAN+rVV10 single point of a capacitor with spin in VASP (127 atoms): 1,256 s on 32 vCPUs (AMD EPYC).", "TASK single point of a capacitor in VASP (127 atoms): 852 s on 32 vCPUs (AMD EPYC).", "r²SCAN+rVV10 band edges and Berry phase of a crystal that repeats the film's middle in VASP (12 atoms): 101 s on 32 vCPUs (Intel Xeon)."]}